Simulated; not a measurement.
{"series": "recombinative desorption, as the top layers change (reaction: H* + H* → H₂(g); crystal: Ge; face: (001)-2×1; cover of the other sites: H; site: two neighbouring top atoms that aren't dimerised, of which only the first reacts)", "what_changes": "the top layers", "about": "These values are gathered from the members' own records, and the series may have further members that aren't given here. A pair of members is compared in the methods that have both. The methods disagree on it if two put it in opposite orders, each by more than any stated margin, and it's otherwise too close to tell if one is within that margin. Signs are counted likewise. A percentage is null where the mean size is within the margin. Agreement between methods doesn't show that they're right.", "quantities": [{"quantity": "the largest rise on the whole way from the reactants to the products, any desorption included, in eV", "methods_and_checks": ["Plane-wave PAW DFT on slabs in the DFT code, with no zero-point terms. A learned potential proposed the structures, r²SCAN+rVV10 converged them, and any other method is a single point on those. This sort of step missed our check against measurements. Against 6 measured barriers to the desorption of H₂ from Si, Ge and diamond, and of HCl and HBr from Ge, with zero-point terms added and the lowest of our mechanisms for each, r²SCAN+rVV10 was off by 0.33 eV on average (15% of their mean size), and too high in 4. On the same structures the error was 0.34 eV (15%) in HSE06-D3(BJ), 0.43 eV (19%) in rev-vdW-DF2, 0.49 eV (21%) in RPBE. Of 8 differences over 0.3 eV between those cases, r²SCAN+rVV10 had the right sign in 8, and was off by 0.63 eV (39%) on average. Most of the references rest on desorption peaks with an assumed prefactor, and are uncertain by about 15%. The largest misses, on diamond, are each for one mechanism. RPBE has no dispersion term, so can put a state that dispersion binds, as it does a large adsorbed molecule, far too high. The methods' agreement is therefore also counted without it. A value “on a cluster” is a hybrid's on the slab, corrected to the named method on a cluster that is cut from it, and so isn't independent of that hybrid's."], "members": [{"member": "the crystal's own, with both atoms from the first of two neighbouring top atoms that aren't dimerised (GeH–H and GeH–H)", "note": "Its own record lists a doubt.", "r²SCAN+rVV10": 1.66, "CCSD(T) on a cluster": 1.83, "HSE06-D3(BJ)": 1.73, "rev-vdW-DF2": 1.5, "RPBE": 1.56, "ωB97M-V": 1.83}, {"member": "with its top layer of Si, with both atoms from the first of two neighbouring top atoms that aren't dimerised (SiH–H and SiH–H)", "note": "Its own record lists a doubt. One of its bonds parts where no saddle was located, so its value may be too low.", "r²SCAN+rVV10": 1.99, "CCSD(T) on a cluster": 2.17, "HSE06-D3(BJ)": 2.02, "rev-vdW-DF2": 1.86, "RPBE": 1.9, "ωB97M-V": 2.11}], "agreement": {"margin": 0.03, "all methods but CCSD(T) on a cluster and RPBE": {"on_each_member's_sign": {"agree": 2, "disagree": 0}, "on_each_pair's_order": {"agree": 1, "disagree": 0}}, "all methods": {"on_each_member's_sign": {"agree": 2, "disagree": 0}, "on_each_pair's_order": {"agree": 1, "disagree": 0}}, "HSE06-D3(BJ) against r²SCAN+rVV10": {"on_each_member's_sign": {"agree": 2, "disagree": 0}, "on_each_pair's_order": {"agree": 1, "disagree": 0}, "mean_difference": 0.05, "mean_absolute_difference_as_percent_of_the_mean_size": 2.7, "mean_absolute_difference_in_changes_between_members_as_percent_of_their_mean_size": 12.1}, "rev-vdW-DF2 against r²SCAN+rVV10": {"on_each_member's_sign": {"agree": 2, "disagree": 0}, "on_each_pair's_order": {"agree": 1, "disagree": 0}, "mean_difference": -0.145, "mean_absolute_difference_as_percent_of_the_mean_size": 7.9, "mean_absolute_difference_in_changes_between_members_as_percent_of_their_mean_size": 9.1}, "ωB97M-V against r²SCAN+rVV10": {"on_each_member's_sign": {"agree": 2, "disagree": 0}, "on_each_pair's_order": {"agree": 1, "disagree": 0}, "mean_difference": 0.145, "mean_absolute_difference_as_percent_of_the_mean_size": 7.9, "mean_absolute_difference_in_changes_between_members_as_percent_of_their_mean_size": 15.2}, "CCSD(T) on a cluster against r²SCAN+rVV10": {"on_each_member's_sign": {"agree": 2, "disagree": 0}, "on_each_pair's_order": {"agree": 1, "disagree": 0}, "mean_difference": 0.175, "mean_absolute_difference_as_percent_of_the_mean_size": 9.6, "mean_absolute_difference_in_changes_between_members_as_percent_of_their_mean_size": 3.0}, "RPBE against r²SCAN+rVV10": {"on_each_member's_sign": {"agree": 2, "disagree": 0}, "on_each_pair's_order": {"agree": 1, "disagree": 0}, "mean_difference": -0.095, "mean_absolute_difference_as_percent_of_the_mean_size": 5.2, "mean_absolute_difference_in_changes_between_members_as_percent_of_their_mean_size": 3.0}}}, {"quantity": "the reaction energy, in eV", "methods_and_checks": ["Plane-wave PAW DFT on slabs in the DFT code, with no zero-point terms. A learned potential proposed the structures, r²SCAN+rVV10 converged them, and any other method is a single point on those. This sort of step missed our check against measurements. Against 6 measured barriers to the desorption of H₂ from Si, Ge and diamond, and of HCl and HBr from Ge, with zero-point terms added and the lowest of our mechanisms for each, r²SCAN+rVV10 was off by 0.33 eV on average (15% of their mean size), and too high in 4. On the same structures the error was 0.34 eV (15%) in HSE06-D3(BJ), 0.43 eV (19%) in rev-vdW-DF2, 0.49 eV (21%) in RPBE. Of 8 differences over 0.3 eV between those cases, r²SCAN+rVV10 had the right sign in 8, and was off by 0.63 eV (39%) on average. Most of the references rest on desorption peaks with an assumed prefactor, and are uncertain by about 15%. The largest misses, on diamond, are each for one mechanism. RPBE has no dispersion term, so can put a state that dispersion binds, as it does a large adsorbed molecule, far too high. The methods' agreement is therefore also counted without it. A value “on a cluster” is a hybrid's on the slab, corrected to the named method on a cluster that is cut from it, and so isn't independent of that hybrid's."], "members": [{"member": "the crystal's own, with both atoms from the first of two neighbouring top atoms that aren't dimerised (GeH–H and GeH–H)", "note": "Its own record lists a doubt.", "r²SCAN+rVV10": 0.91, "CCSD(T) on a cluster": 1.14, "HSE06-D3(BJ)": 0.95, "rev-vdW-DF2": 0.57, "RPBE": 0.43, "ωB97M-V": 1.11}, {"member": "with its top layer of Si, with both atoms from the first of two neighbouring top atoms that aren't dimerised (SiH–H and SiH–H)", "note": "Its own record lists a doubt.", "r²SCAN+rVV10": 1.77, "CCSD(T) on a cluster": 1.94, "HSE06-D3(BJ)": 1.78, "rev-vdW-DF2": 1.47, "RPBE": 1.34, "ωB97M-V": 1.94}], "agreement": {"margin": 0.03, "all methods but CCSD(T) on a cluster and RPBE": {"on_each_member's_sign": {"agree": 2, "disagree": 0}, "on_each_pair's_order": {"agree": 1, "disagree": 0}}, "all methods": {"on_each_member's_sign": {"agree": 2, "disagree": 0}, "on_each_pair's_order": {"agree": 1, "disagree": 0}}, "HSE06-D3(BJ) against r²SCAN+rVV10": {"on_each_member's_sign": {"agree": 2, "disagree": 0}, "on_each_pair's_order": {"agree": 1, "disagree": 0}, "mean_difference": 0.025, "mean_absolute_difference_as_percent_of_the_mean_size": 1.9, "mean_absolute_difference_in_changes_between_members_as_percent_of_their_mean_size": 3.5}, "rev-vdW-DF2 against r²SCAN+rVV10": {"on_each_member's_sign": {"agree": 2, "disagree": 0}, "on_each_pair's_order": {"agree": 1, "disagree": 0}, "mean_difference": -0.32, "mean_absolute_difference_as_percent_of_the_mean_size": 23.9, "mean_absolute_difference_in_changes_between_members_as_percent_of_their_mean_size": 4.7}, "ωB97M-V against r²SCAN+rVV10": {"on_each_member's_sign": {"agree": 2, "disagree": 0}, "on_each_pair's_order": {"agree": 1, "disagree": 0}, "mean_difference": 0.185, "mean_absolute_difference_as_percent_of_the_mean_size": 13.8, "mean_absolute_difference_in_changes_between_members_as_percent_of_their_mean_size": 3.5}, "CCSD(T) on a cluster against r²SCAN+rVV10": {"on_each_member's_sign": {"agree": 2, "disagree": 0}, "on_each_pair's_order": {"agree": 1, "disagree": 0}, "mean_difference": 0.2, "mean_absolute_difference_as_percent_of_the_mean_size": 14.9, "mean_absolute_difference_in_changes_between_members_as_percent_of_their_mean_size": 7.0}, "RPBE against r²SCAN+rVV10": {"on_each_member's_sign": {"agree": 2, "disagree": 0}, "on_each_pair's_order": {"agree": 1, "disagree": 0}, "mean_difference": -0.455, "mean_absolute_difference_as_percent_of_the_mean_size": 34.0, "mean_absolute_difference_in_changes_between_members_as_percent_of_their_mean_size": 5.8}}}]}